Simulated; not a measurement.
{"formula": "CsMgCl3·6H2O", "space_group": "C2/c", "property": "relaxed structure and formation energy", "method": {"name": "r²SCAN", "program": "dft", "known_error": "On oxides and halides in our tests, it missed measured formation enthalpies by 0.07 eV per atom and volumes by 1% on average. Its competing phases and elements may have used one too. Put on one zero, their energies agreed within 0.13 meV per atom in nine of ten, but about one magnetic run in fifty ended in another state."}, "notes": ["The hull is built from a list of measured and predicted phases of these elements, in the same method. Most of those were relaxed by a learned potential and then loosely by DFT, which in a few left the potential's cell as it was.", "The formation energy leaves out zero-point energy, which matters with so much hydrogen.", "A label such as O1 counts that element's sites, in the structure's order.", "The gap in r²SCAN is typically 20 to 30% too narrow, by our tests."], "structure": {"cell": {"a": 9.462, "b": 9.666, "c": 13.523, "beta": 90.35}, "sites": [["Cs", "4e", 0, 0.4818, 0.25], ["Mg", "4a", 0, 0, 0], ["O", "8f", 0.0842, 0.1887, 0.9623], ["O", "8f", 0.0971, 0.0107, 0.137], ["O", "8f", 0.1805, 0.093, 0.4441], ["H", "8f", 0.0519, 0.2814, 0.9793], ["H", "8f", 0.1244, 0.0708, 0.6748], ["H", "8f", 0.1404, 0.1997, 0.9027], ["H", "8f", 0.146, 0.0891, 0.1669], ["H", "8f", 0.1962, 0.1426, 0.3825], ["H", "8f", 0.2262, 0.4295, 0.5298], ["Cl", "4b", 0, 0.5, 0], ["Cl", "8f", 0.2331, 0.2487, 0.7547]], "relaxed_in": "r²SCAN", "before_relaxation": {"source": "a measured one from the Crystallography Open Database", "space_group": "P1", "cell": {"a": 6.75, "b": 6.751, "c": 13.495, "alpha": 90.18, "beta": 90.13, "gamma": 91.15}, "sites": [["Cs", "1a", 0, 0, 0], ["Cs", "1a", 0.0148, 0.985, 0.5], ["Mg", "1a", 0.5039, 0.4875, 0.2483], ["Mg", "1a", 0.5068, 0.4892, 0.7484], ["O", "1a", 0.2322, 0.3938, 0.3072], ["O", "1a", 0.2316, 0.5864, 0.7909], ["O", "1a", 0.3981, 0.4035, 0.6139], ["O", "1a", 0.3978, 0.7589, 0.216], ["O", "1a", 0.4258, 0.3873, 0.1158], ["O", "1a", 0.4328, 0.2084, 0.8007], ["O", "1a", 0.5908, 0.6041, 0.3902], ["O", "1a", 0.5992, 0.7594, 0.6924], ["O", "1a", 0.6064, 0.2141, 0.2941], ["O", "1a", 0.6118, 0.565, 0.8883], ["O", "1a", 0.7776, 0.381, 0.7127], ["O", "1a", 0.7832, 0.5644, 0.1981], ["H", "1a", 0.1648, 0.675, 0.766], ["H", "1a", 0.1748, 0.305, 0.285], ["H", "1a", 0.1848, 0.4351, 0.362], ["H", "1a", 0.2048, 0.575, 0.859], ["H", "1a", 0.2648, 0.415, 0.598], ["H", "1a", 0.2948, 0.805, 0.246], ["H", "1a", 0.3148, 0.1451, 0.78], ["H", "1a", 0.3148, 0.445, 0.083], ["H", "1a", 0.4348, 0.795, 0.16], ["H", "1a", 0.4648, 0.175, 0.866], ["H", "1a", 0.4848, 0.2651, 0.095], ["H", "1a", 0.4848, 0.285, 0.582], ["H", "1a", 0.5348, 0.6951, 0.424], ["H", "1a", 0.5548, 0.165, 0.343], ["H", "1a", 0.5648, 0.815, 0.626], ["H", "1a", 0.6048, 0.705, 0.904], ["H", "1a", 0.7048, 0.555, 0.425], ["H", "1a", 0.7148, 0.165, 0.273], ["H", "1a", 0.7148, 0.785, 0.71], ["H", "1a", 0.7248, 0.515, 0.908], ["H", "1a", 0.8048, 0.545, 0.13], ["H", "1a", 0.8348, 0.395, 0.646], ["H", "1a", 0.8448, 0.2651, 0.743], ["H", "1a", 0.8548, 0.675, 0.22], ["Cl", "1a", 0.0044, 0.9916, 0.2494], ["Cl", "1a", 0.0099, 0.9912, 0.7491], ["Cl", "1a", 0.0246, 0.4941, 0.996], ["Cl", "1a", 0.5026, 0.9754, 0.0054], ["Cl", "1a", 0.5113, 0.0076, 0.4974], ["Cl", "1a", 0.9924, 0.4855, 0.504]]}}, "values": {"formation_energy_eV_per_atom": -1.338, "energy_above_hull_meV_per_atom": 0, "cohesive_energy_eV_per_atom": 3.57, "band_gap_eV": 5.57, "gap_is_direct": true, "least_direct_gap_eV": 5.57, "density_g_per_cm3": 2.0, "volume_Å3_per_atom": 13.44, "magnetic_order": "none", "dimensions_of_bonding": 3, "is_polar": false, "nearest_neighbours_Å": {"O–H": 0.97, "Mg–O": 2.06, "H–Cl": 2.19, "Cs–Cl": 3.37}, "neighbours": {"Cs": "6 Cl (2 at 3.37, 2 at 3.39 and 2 at 3.41 Å) [CsCl₆ octahedron, angles 81 to 97°]", "Mg": "6 O (2 at 2.06, 2 at 2.07 and 2 at 2.08 Å) [MgO₆ octahedron]", "O1, O2 and O3": "2 H at 0.97 Å (106 to 107° apart) and 1 Mg at 2.06 to 2.08 Å", "H1, H3, H4 and H5": "1 O at 0.97 Å, facing 1 Cl at 2.19 to 2.24 Å (O–H···Cl 169 to 174°)", "H2 and H6": "1 O at 0.97 Å, facing 1 Cl at 2.27 to 2.28 Å (O–H···Cl 168°)", "Cl1": "2 H at 2.19 Å (bonded to other atoms) and 2 Cs at 3.39 Å (Cs–Cl–Cs 180°)", "Cl2": "4 H (1 at 2.21, 2 at 2.24 and 1 at 2.27 Å) (bonded to other atoms) and 2 Cs at 3.37 and 3.41 Å (Cs–Cl–Cs 171°)"}, "lowest_mixture_of_other_formulas": [{"formula": "MgCl2·9H2O", "space_group": "C2/c", "share_of_atoms": 0.522, "formation_energy_eV_per_atom": -1.189, "structure_is_by_analogy": true}, {"formula": "MgCl2·4H2O", "space_group": "Pbcn", "share_of_atoms": 0.391, "formation_energy_eV_per_atom": -1.319, "structure_is_from": "the Materials Project"}, {"formula": "CsCl", "space_group": "Pm-3m", "share_of_atoms": 0.087, "formation_energy_eV_per_atom": -2.248, "structure_is_from": "the Materials Project"}], "energy_above_that_mixture_meV_per_atom": -6}, "measured": ["The calculation began from the structure of COD 9001396 (Waizumi et al., American Mineralogist 76, 1884, 1991).", "Measured on CsMgH12Cl3O6 (P1): volume 13.37 Å³/atom (diffraction)."], "notes_on_the_results": {"notes": ["DFT reaches this structure both by itself and after a learned potential has taken the relaxation's first steps. No distortion of lower symmetry was looked for, except any that an order of spins or orbitals brings, so the crystal may be unstable against one.", "The crystal's relaxation began in space group P1 with 46 atoms in the primitive cell, and ended within 0.03 Å of the higher symmetry of space group C2/c.", "The formation energy is relative to bcc Cs, hcp Mg, O₂ molecules, H₂ molecules and Cl₂ molecules.", "No other structure of this formula was found to lie lower.", "No moments survive from a start with parallel spins.", "The band gap is direct, at Γ."]}, "run_times": {"relaxation_and_ground_state": ["The learned potential PET-MAD, first guess at the structure, which DFT may not use (46 atoms): 25 s on 4 vCPUs (AMD EPYC).", "r²SCAN single point, 2 runs (46 atoms, 16 k-points, spin-polarised): 21 to 27 s each on 16 vCPUs.", "r²SCAN relaxation, 3 runs (46 atoms): from 19 s (12 k-points, 6 steps) to 37 s (64 k-points, 2 steps) on 16 vCPUs (AMD EPYC), summing to 86 s.", "r²SCAN single point with band energies, 2 runs (46 atoms, 16 k-points): 31 s (bands at 42 k-points) and 43 s (bands at 72 k-points) on 16 vCPUs (AMD EPYC).", "Together these used 57 vCPU-minutes."]}}